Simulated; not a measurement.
{"title": "SiH₂Cl₂(g) → SiH₂Cl* + Cl*, at the two atoms of one dimer (bare Ge and bare P) on otherwise H-covered Ge(001)-2×1", "sort": "dissociative adsorption", "process": "epitaxy on Ge from the vapour, or its doping, pretreatment or contamination", "equation": "SiH₂Cl₂(g) → SiH₂Cl* + Cl*", "surface": "H-covered Ge(001)-2×1: rows of dimers, eight to a cell. Each dangling bond bears H, except at the reacting site. The site is the two atoms of one dimer (Ge and P), which are bare. What it costs to uncover a site isn't counted. In the equation, * marks a group on the surface.", "molecules": ["dichlorosilane"], "series": [{"series": "dissociative adsorption, as the site's atoms change (reaction: SiH₂Cl₂(g) → SiH₂Cl* + Cl*; crystal: Ge; face: (001)-2×1; cover of the other sites: H; site: the two atoms of one dimer)", "what_changes": "the site's atoms", "here": "at the two atoms of one dimer (bare Ge and bare P)"}, {"series": "dissociative adsorption, as the reaction changes (crystal: Ge; face: (001)-2×1; cover of the other sites: H; at the two atoms of one dimer (bare Ge and bare P))", "what_changes": "the reaction", "here": "SiH₂Cl₂(g) → SiH₂Cl* + Cl*"}], "method": {"slab": "The slab has 7 atomic layers, and was built at the bulk's r²SCAN+rVV10 lattice constants. Its lowest two layers are held, as is the underside's ending of H. The top's reconstruction and cover were chosen, and weren't tested against others. For this record DFT relaxed all but the 64 held atoms of the slab's 158 (Ge₁₁₁PH₄₆), in a periodic cell of 16.00 by 16.00 Å at 90° (2.56 nm²) that is 27.5 Å high.", "dft": "Plane-wave PAW DFT in our DFT code, with a cutoff of 510 eV (around which the plane waves fade out), the single k-point (0.25, 0.25), Gaussian smearing of 0.02 eV and a dipole correction. Each gas is one molecule in a box, at the same cutoff. Structures were converged on r²SCAN+rVV10's own forces, to 0.03 eV/Å unless a doubt says otherwise, by our optimiser, in which a learned potential only chooses the next point. Each energy is then a single point with a search for lower electronic states, magnetic ones included. The values in HSE06-D3(BJ), rev-vdW-DF2 and RPBE are such single points on r²SCAN+rVV10's structures, and not those methods' own minima or saddles. RPBE has no dispersion term, so can put a state that dispersion binds, as it does a large adsorbed molecule, far too high.", "search": "Paths were searched with the potential PET-MAD (PET-MAD-S 1.6, learned from r²SCAN without spin), with D3(BJ) added. From 2 choices of reacting atoms it relaxed 112 poses with the bonds half made, tried to climb from 19 of them to saddles, and drove the bonds from 10 other starts, and found 14 paths, repeats included. The choices were of these sorts: SiH₂Cl goes to the Ge atom and Cl to the P atom; SiH₂Cl goes to the P atom and Cl to the Ge atom. 2 of the lowest paths were then tried in DFT. The record gives one that runs downhill from the gas if there is one, and otherwise the lowest, preferring those without side reactions. Each saddle has a negative curvature in DFT, and was followed down on both sides. A lower path, or another reaction altogether, may exist. Any barrier between the gas and the path's start wasn't searched for in DFT.", "clusters": "A value “on a cluster” is the slab's in HSE06-D3(BJ), plus the named method's less HSE06-D3(BJ)'s on H14Cl2Ge8PSi, which is cut from each structure around the reacting atoms, with H on its 12 cut bonds. A gas is its own cluster. Those runs are our DFT code's, all-electron and scalar-relativistic, with the functionals in x2c-TZVPPall with added diffuse functions, and with no counterpoise correction. Whatever the cluster leaves out, such as most of a molecule's binding by dispersion, stays the hybrid's. As a test of the cut, the change from r²SCAN+rVV10 to HSE06-D3(BJ) in the barrier differs by 0.00 eV between cluster and slab, or 0% of that value.", "zero_point_terms": "They are harmonic, from the vibrations of 11 atoms at and around the reacting bonds, with all the others held. Each is for r²SCAN+rVV10's own states, and needn't suit a method whose value is between others."}, "known_errors": ["This sort of step missed our check against measurements. Against 3 measured activation energies of hydrides' and HCl's sticking on Si(001) and Ge(001), with zero-point terms added and the lowest of our mechanisms for each, r²SCAN+rVV10 was off by 0.33 eV on average (98% of their mean size), and too low in each. On the same structures the error was 0.26 eV (77%) in HSE06-D3(BJ), 0.21 eV (62%) in rev-vdW-DF2, 0.19 eV (57%) in RPBE. An apparent activation energy of sticking is only a rough measure of the saddle's energy from the gas.", "In 94 random steps of this kind, a second search with two to four times the tries found a path more than 0.1 eV lower, or one with no barrier, in 6, where barriers averaged 1.0 eV. Six slower ones hadn't ended, and neither search can find a mechanism that wasn't among its routes.", "On our structures, mostly of non-metals, VASP's single points repeated 133 of r²SCAN+rVV10's barriers to 0.008 eV on average (1% of their mean size), and 159 reaction energies to 0.012 eV (1%). A finer k-mesh moved such values by under 0.01 eV on average (under 1%), and by 0.17 eV at most.", "Energies are electronic ones, extrapolated to no smearing, with no zero-point, thermal or entropy terms and no spin–orbit coupling. They hold for this slab and coverage, and the slab's size wasn't varied for this case."], "reacting_bonds": {"site_and_mechanism": "SiH₂Cl goes to the P atom and Cl to the Ge atom", "bonds_to_form": ["Si159–P12", "Cl160–Ge11"], "bonds_to_break": ["Si159–Cl160"]}, "outcome": "One saddle was found on the path.", "values": [{"quantity": "barrier", "definition": "The energy of the saddle less that of the adsorbed complex. The path itself starts 0.09 eV above the latter, and no barrier between those two was calculated.", "eV": {"r²SCAN+rVV10": 0.42, "HSE06-D3(BJ)": 0.39, "rev-vdW-DF2": 0.42, "RPBE": 0.64, "ωB97M-V on a cluster": 0.53}, "agreement": "The slab's 3 methods with dispersion span 0.03 eV, or 7% of r²SCAN+rVV10's value.", "zero_point_term_to_add_eV": {"r²SCAN+rVV10": -0.01}}, {"quantity": "saddle's energy from the gas", "definition": "The energy of the saddle less that of the reactants apart. It's negative where the saddle lies below the gas's level.", "eV": {"r²SCAN+rVV10": 0.03, "HSE06-D3(BJ)": -0.18, "rev-vdW-DF2": 0.07, "RPBE": 0.9, "ωB97M-V on a cluster": 0.01}, "agreement": "The slab's 3 methods with dispersion disagree on the sign, and span 0.25 eV.", "zero_point_term_to_add_eV": {"r²SCAN+rVV10": 0.01}}, {"quantity": "reverse barrier", "definition": "The energy of the saddle less that of the path's end.", "eV": {"r²SCAN+rVV10": 0.36, "HSE06-D3(BJ)": 0.32, "rev-vdW-DF2": 0.44, "RPBE": 0.38, "ωB97M-V on a cluster": 0.33}, "agreement": "The slab's 3 methods with dispersion span 0.12 eV, or 33% of r²SCAN+rVV10's value.", "zero_point_term_to_add_eV": {"r²SCAN+rVV10": 0.01}}, {"quantity": "largest rise", "definition": "Each method's own largest rise from one state to a later one, between the reactants and the products, among the states that it calculated. In r²SCAN+rVV10 it's from the adsorbed complex to the saddle.", "eV": {"r²SCAN+rVV10": 0.42, "HSE06-D3(BJ)": 0.39, "rev-vdW-DF2": 0.42, "RPBE": 0.9, "ωB97M-V on a cluster": 0.53}, "agreement": "The slab's 3 methods with dispersion span 0.03 eV, or 7% of r²SCAN+rVV10's value.", "zero_point_term_to_add_eV": {"r²SCAN+rVV10": -0.01}}, {"quantity": "adsorption energy", "definition": "The energy of the adsorbed complex less that of the reactants apart. It's negative where the gas binds, before it reacts. Only places near the reacting sites were searched.", "eV": {"r²SCAN+rVV10": -0.39, "HSE06-D3(BJ)": -0.57, "rev-vdW-DF2": -0.36, "RPBE": 0.25, "ωB97M-V on a cluster": -0.52}, "agreement": "The slab's 3 methods with dispersion agree on the sign, and span 0.21 eV, or 54% of r²SCAN+rVV10's value. RPBE, without dispersion, has the opposite sign to r²SCAN+rVV10.", "zero_point_term_to_add_eV": {"r²SCAN+rVV10": 0.02}}, {"quantity": "reaction energy", "definition": "The energy of the path's end less that of the reactants apart. It's negative where the step releases energy. The product is the minimum in which this path ends, and may not be the lowest.", "eV": {"r²SCAN+rVV10": -0.33, "HSE06-D3(BJ)": -0.5, "rev-vdW-DF2": -0.38, "RPBE": 0.52, "ωB97M-V on a cluster": -0.31}, "agreement": "The slab's 3 methods with dispersion agree on the sign, and span 0.17 eV, or 52% of r²SCAN+rVV10's value. RPBE, without dispersion, has the opposite sign to r²SCAN+rVV10.", "zero_point_term_to_add_eV": {"r²SCAN+rVV10": 0.01}}], "rate_constants": {"about": "log₁₀ of rates in s⁻¹ over one saddle at one site, by harmonic transition-state theory. Each takes its method's energies, and r²SCAN+rVV10's quantum vibrations of the atoms that the zero-point terms cover, with those under 50 cm⁻¹ raised to that. The spread is that of the methods with dispersion. It isn't the whole error, since tunnelling, other paths, anharmonic motion and the other atoms' entropy are left out. None is given where a barrier is too low for the theory, or from a molecule that the method binds by under 3kT. They haven't been checked against measurements, and aren't rates of growth or etching.", "tables": [{"of": "From the gas over the saddle. It's for a free site and an ideal gas at 1 Torr, and holds while adsorbed molecules mostly desorb again. None is given where they would mostly fill the site.", "rates": [{"celsius": 300, "log10_per_second": {"r²SCAN+rVV10": 0.2, "HSE06-D3(BJ)": 2.0, "rev-vdW-DF2": -0.1, "RPBE": -7.4, "ωB97M-V on a cluster": 0.3}, "spread_in_decades": 2.1}, {"celsius": 400, "log10_per_second": {"r²SCAN+rVV10": 0.4, "HSE06-D3(BJ)": 1.9, "rev-vdW-DF2": 0.1, "RPBE": -6.1, "ωB97M-V on a cluster": 0.5}, "spread_in_decades": 1.8}, {"celsius": 500, "log10_per_second": {"r²SCAN+rVV10": 0.5, "HSE06-D3(BJ)": 1.9, "rev-vdW-DF2": 0.2, "RPBE": -5.1, "ωB97M-V on a cluster": 0.6}, "spread_in_decades": 1.7}]}, {"of": "From the adsorbed complex over the saddle. The molecule can desorb instead, so this doesn't rank gases by how readily they react.", "rates": [{"celsius": 300, "log10_per_second": {"r²SCAN+rVV10": 8.2, "HSE06-D3(BJ)": 8.5, "rev-vdW-DF2": 8.2, "RPBE": null, "ωB97M-V on a cluster": 7.2}, "spread_in_decades": 1.3}, {"celsius": 400, "log10_per_second": {"r²SCAN+rVV10": 8.8, "HSE06-D3(BJ)": 9.0, "rev-vdW-DF2": 8.7, "RPBE": null, "ωB97M-V on a cluster": 7.9}, "spread_in_decades": 1.1}, {"celsius": 500, "log10_per_second": {"r²SCAN+rVV10": 9.2, "HSE06-D3(BJ)": 9.4, "rev-vdW-DF2": 9.1, "RPBE": null, "ωB97M-V on a cluster": 8.4}, "spread_in_decades": 1.0}]}, {"of": "Backwards from the path's end over the saddle.", "rates": [{"celsius": 300, "log10_per_second": {"r²SCAN+rVV10": 8.9, "HSE06-D3(BJ)": 9.3, "rev-vdW-DF2": 8.2, "RPBE": 8.8, "ωB97M-V on a cluster": 9.2}, "spread_in_decades": 1.1}, {"celsius": 400, "log10_per_second": {"r²SCAN+rVV10": 9.4, "HSE06-D3(BJ)": 9.7, "rev-vdW-DF2": 8.8, "RPBE": 9.3, "ωB97M-V on a cluster": 9.7}, "spread_in_decades": 0.9}, {"celsius": 500, "log10_per_second": {"r²SCAN+rVV10": 9.8, "HSE06-D3(BJ)": 10.0, "rev-vdW-DF2": 9.2, "RPBE": 9.6, "ωB97M-V on a cluster": 10.0}, "spread_in_decades": 0.8}]}]}, "states": {"about": "All of these are r²SCAN+rVV10's, unless a key names another method. An atom's number is its place in the cell, and a bonded neighbour is any atom within about 1.3 times the sum of the covalent radii, which at a saddle can be a mere contact. Energies count from the surface before the step, with any arriving gas far away. An imaginary wavenumber is from DFT's curvature along a direction that the optimiser's model gave, so its size is a lower limit. Stiff vibrations are the harmonic ones above 1300 cm⁻¹, of the atoms around the reacting bonds alone. Bader's charges are left out where their basins were doubtful, and on a slab with covalent bonds between like atoms, where their signs can mislead. Löwdin's are on another scale, and are too positive by the electrons that their orbitals miss, as their mean shows. Atoms' moments are Hirshfeld's. A slab's gap and edges are those of the whole thin slab at its k-points, surface states and underside included, so they aren't the material's own. Those points omit Γ, so they can overstate even the slab's gap, and serve only to compare states. Where a molecule has no bound empty level, its LUMO is a state of its box. The dipole is the whole cell's, and is positive where its positive end is on top.", "in_order": [{"state": "the surface before the step", "is": "a minimum", "bonded_neighbours_Å": {"Ge11": "P12 2.42, Ge23 2.48, Ge27 2.48", "P12": "Ge28 2.38, Ge24 2.38, Ge11 2.42"}, "loewdin_charges_e": {"Ge11": 0.08, "P12": -0.12, "mean of all atoms": 0.03}, "moments_muB": {"cell": 1.0, "Ge11": 0.52}, "gap_eV": {"r²SCAN+rVV10": 0.9, "HSE06-D3(BJ)": 1.23}, "band_edges_from_the_vacuum_eV": {"r²SCAN+rVV10": {"highest_filled": -4.96, "lowest_empty": -4.05}, "HSE06-D3(BJ)": {"highest_filled": -5.1, "lowest_empty": -3.88}}, "dipole_e_Å": 0.09}, {"state": "the arriving gas", "is": "a molecule of SiH₂Cl₂", "lengths_Å": {"Si159–Cl160": 2.04}, "stiff_vibrations_per_cm": [2268, 2280], "bonded_neighbours_Å": {"Si159": "H162 1.47, H163 1.47, Cl160 2.04, Cl161 2.04", "Cl160": "Si159 2.04"}, "loewdin_charges_e": {"Si159": 0.97, "Cl160": -0.24, "mean of all atoms": 0.07}, "homo_lumo_gap_eV": {"r²SCAN+rVV10": 7.38, "HSE06-D3(BJ)": 8.03}}, {"state": "the adsorbed complex", "is": "a minimum off the path, the lowest that was found with the gas whole, which may lie at another site", "energy_eV": -0.39, "lengths_Å": {"Si159–Cl160": 2.05, "Si159–P12": 3.39, "Si159–H153": 2.99}, "stiff_vibrations_per_cm": [2247, 2290], "bonded_neighbours_Å": {"P12": "Ge24 2.38, Ge28 2.38, Ge11 2.41", "H153": "Ge9 1.53", "Si159": "H162 1.47, H163 1.48, Cl160 2.05, Cl161 2.05", "Cl160": "Si159 2.05"}, "loewdin_charges_e": {"P12": -0.12, "H153": -0.02, "Si159": 0.92, "Cl160": -0.24, "mean of all atoms": 0.03}, "moments_muB": {"cell": 1.0, "Ge11": 0.52}, "gap_eV": {"r²SCAN+rVV10": 0.9, "HSE06-D3(BJ)": 1.22}, "dipole_e_Å": -0.05}, {"state": "the path's start", "is": "a minimum", "energy_eV": -0.3, "lengths_Å": {"Si159–P12": 3.65, "Cl160–Ge11": 5.03, "Si159–Cl160": 2.04}}, {"state": "the saddle", "is": "a saddle", "energy_eV": 0.03, "lengths_Å": {"Si159–P12": 2.45, "Cl160–Ge11": 3.49, "Si159–Cl160": 2.16}, "angles_deg": {"Cl160–Si159–P12": 84, "Si159–Cl160–Ge11": 79}, "imaginary_wavenumber_per_cm": 67, "stiff_vibrations_per_cm": [2151, 2186], "bonded_neighbours_Å": {"Ge11": "P12 2.42, Ge23 2.46, Ge27 2.47", "P12": "Ge28 2.37, Ge24 2.39, Ge11 2.42, Si159 2.45", "Si159": "H163 1.48, H162 1.49, Cl160 2.16, Cl161 2.17, P12 2.45", "Cl160": "Si159 2.16"}, "loewdin_charges_e": {"Ge11": 0.1, "P12": 0.03, "Si159": 0.78, "Cl160": -0.31, "mean of all atoms": 0.03}, "moments_muB": {"cell": 1.0, "Ge11": 0.5}, "gap_eV": {"r²SCAN+rVV10": 0.85, "HSE06-D3(BJ)": 1.19}, "dipole_e_Å": -0.31}, {"state": "the path's end", "is": "a minimum", "energy_eV": -0.33, "lengths_Å": {"Si159–P12": 2.26, "Cl160–Ge11": 2.47, "Si159–Cl160": 2.97}, "stiff_vibrations_per_cm": [2259, 2287], "bonded_neighbours_Å": {"Ge11": "P12 2.46, Cl160 2.47, Ge23 2.50, Ge27 2.61", "P12": "Si159 2.26, Ge28 2.38, Ge24 2.40, Ge11 2.46", "Si159": "H162 1.47, H163 1.47, Cl161 2.09, P12 2.26", "Cl160": "Ge11 2.47"}, "loewdin_charges_e": {"Ge11": 0.18, "P12": 0.02, "Si159": 0.73, "Cl160": -0.38, "mean of all atoms": 0.03}, "moments_muB": {"cell": 1.0, "Ge11": 0.3, "Ge27": 0.18, "Cl160": 0.17}, "gap_eV": {"r²SCAN+rVV10": 0.62, "HSE06-D3(BJ)": 0.93}, "dipole_e_Å": -0.12}]}, "structures": {"about": "Positions in Å of the reacting groups and the atoms that hold them, with the vacuum along +z. The slab is periodic in its plane, so two bonded atoms may be printed a cell apart. The minima and saddles are r²SCAN+rVV10's.", "the path's start": "Ge11 8.93 8.00 15.29; P12 11.35 7.99 15.38; Ge23 8.14 6.00 14.07; Ge24 11.85 6.09 14.04; Ge27 8.13 10.00 14.07; Ge28 11.85 9.90 14.06; Si159 12.23 9.23 18.70; Cl160 12.20 7.22 19.03; Cl161 13.87 9.75 17.59; H162 11.01 9.64 17.98; H163 12.37 9.90 20.00", "the saddle": "Ge11 8.80 8.01 15.28; P12 11.22 8.02 15.25; Ge23 8.12 5.98 14.06; Ge24 11.86 6.05 14.07; Ge27 8.11 10.02 14.04; Ge28 11.85 9.96 14.04; Si159 11.70 8.38 17.63; Cl160 10.59 6.54 17.89; Cl161 13.66 8.99 16.93; H162 10.76 9.53 17.57; H163 12.19 8.32 19.03", "the path's end": "Ge11 8.81 7.93 15.57; P12 11.23 8.02 15.14; Ge23 8.13 6.02 14.11; Ge24 11.88 5.99 14.04; Ge27 8.09 9.97 14.11; Ge28 11.86 10.01 14.00; Si159 12.03 8.20 17.25; Cl160 9.53 6.63 17.54; Cl161 13.76 9.36 17.02; H162 11.14 9.02 18.09; H163 12.50 6.92 17.82"}, "run_times": ["relaxations with the learned potential PET-MAD and D3(BJ) (158 atoms): 52 s on 8 vCPUs (AMD EPYC).", "search for the step's paths with the learned potential PET-MAD and D3(BJ) (163 atoms): 2,372 s on 16 vCPUs (Intel Xeon).", "r²SCAN+rVV10 relaxation in our DFT code, with the learned potential PET-MAD choosing the steps, 5 runs (158 to 163 atoms): 828 to 2,112 s each on 16 vCPUs (AMD EPYC, Intel Xeon).", "r²SCAN+rVV10 single point in our DFT code, with a search for lower electronic states, 8 runs (158 to 163 atoms): 451 to 985 s each on 16 vCPUs (AMD EPYC, Intel Xeon).", "r²SCAN+rVV10 relaxation of a molecule in our DFT code, with the learned potential PET-MAD choosing the steps (5 atoms): 17 s on 8 vCPUs (AMD EPYC).", "r²SCAN+rVV10 single point of a molecule in our DFT code, with a search for lower electronic states (5 atoms): 21 s on 8 vCPUs (AMD EPYC).", "r²SCAN+rVV10 search for saddles and their ends in our DFT code, with the learned potential PET-MAD choosing the steps (163 atoms): 14,769 s on 16 vCPUs (Intel Xeon).", "rev-vdW-DF2 single point of a molecule in our DFT code, with a search for lower electronic states (5 atoms): 11 s on 8 vCPUs (AMD EPYC).", "RPBE single point of a molecule in our DFT code, with a search for lower electronic states (5 atoms): 7 s on 8 vCPUs (AMD EPYC).", "HSE06-D3(BJ) single point of a molecule in our DFT code, with a search for lower electronic states (5 atoms): 16 s on 8 vCPUs (AMD EPYC).", "rev-vdW-DF2 single point in our DFT code, with a search for lower electronic states (158 atoms): 250 s on 16 vCPUs (AMD EPYC).", "RPBE single point in our DFT code, with a search for lower electronic states (158 atoms): 684 s on 16 vCPUs (Intel Xeon).", "HSE06-D3(BJ) single point in our DFT code, with a search for lower electronic states (158 atoms): 42 s on one H100.", "rev-vdW-DF2 single points on 3 structures in our DFT code, with a search for lower electronic states (163 atoms): 1,207 s on 16 vCPUs (AMD EPYC).", "RPBE single points on 3 structures in our DFT code, with a search for lower electronic states (163 atoms): 836 s on 16 vCPUs (AMD EPYC).", "HSE06-D3(BJ) single points on 3 structures in our DFT code, with a search for lower electronic states (163 atoms): 137 s on one H100.", "r²SCAN+rVV10 force constants by finite differences in our DFT code, 4 runs (158 to 163 atoms): 2,924 to 8,184 s each on 16 vCPUs (AMD EPYC, AMD EPYC 9755).", "r²SCAN+rVV10 force constants by finite differences in our DFT code (5 atoms): 58 s on 8 vCPUs (AMD EPYC).", "single points of a molecule or a capped cluster in HSE06-D3(BJ), ωB97M-V, r²SCAN+rVV10, in a triple-zeta basis, in our DFT code, 2 runs (5 to 21 atoms): 3 to 74 s each on 8 vCPUs (AMD EPYC).", "single points of a molecule or a capped cluster in HSE06-D3(BJ), ωB97M-V, r²SCAN+rVV10, in a triple-zeta basis, in our DFT code, 3 runs (26 atoms): 59 to 60 s each on 16 vCPUs (AMD EPYC, AMD EPYC 9755)."]}